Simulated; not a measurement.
{"formula": "La2Ti3O9", "space_group": "P-1", "property": "refractive index and optical absorption", "method": {"name": "r²SCAN by independent particles, moved to HSE06's gap, without excitons, local fields, phonons or spin–orbit coupling", "program": "dft", "known_error": "In our tests on 54 crystals with direct gaps over 1.2 eV, it missed the refractive index measured below the gap by 3% on average, while Abbe numbers were about a quarter too high, and absorption near the edge was often only half the measured."}, "notes": ["r²SCAN misplaces the f levels of La, so the transitions from or to them are unreliable.", "The onsets share the error of HSE06's gap. In our tests on 35 oxides of early transition metals to which it gave over 4 eV, HSE06's gap was always wider than the measured one, mostly an edge of absorption, by 1.0 eV on average.", "Coordinates of k are in the reciprocal axes of the conventional cell.", "The remaining notes are on the crystal's structure and ground state.", "In a wide-gap oxide of Ti, V, Nb, Ta, Mo or W, the gap in r²SCAN is typically 0 to 15% below the measured edge of absorption, by our tests."], "caution": "The crystal's structure or ground state is in some doubt; see the notes after the results.", "structure": {"cell": {"a": 5.839, "b": 7.977, "c": 8.857, "alpha": 108.43, "beta": 107.51, "gamma": 90.93}, "sites": [["La", "2i", 0.1205, 0.1925, 0.2148], ["La", "2i", 0.1936, 0.8172, 0.4193], ["Ti", "2i", 0.2378, 0.5217, 0.0058], ["Ti", "2i", 0.3432, 0.4946, 0.6567], ["Ti", "2i", 0.4239, 0.078, 0.8504], ["O", "2i", -0.0051, 0.3297, 0.9444], ["O", "2i", 0.119, 0.0054, 0.6908], ["O", "2i", 0.1448, 0.3072, 0.4989], ["O", "2i", 0.1576, 0.5658, 0.7954], ["O", "2i", 0.2861, 0.996, 0.0019], ["O", "2i", 0.3454, 0.5406, 0.2394], ["O", "2i", 0.4218, 0.9757, 0.3115], ["O", "2i", 0.4223, 0.6769, 0.6015], ["O", "2i", 0.4448, 0.3242, 0.9322]], "relaxed_in": "r²SCAN", "starting_structure": "a calculated one from the Alexandria database"}, "values": {"refractive_index_at_long_wavelengths": 2.1, "electronic_permittivity": 4.42, "refractive_index_at_589_nm": 2.15, "refractive_index_at_589_nm_by_polarisation": {"at 18° from b": 2.1, "at 44° from c": 2.17, "at 28° from a": 2.2}, "birefringence_at_long_wavelengths": 0.091, "birefringence_at_589_nm": 0.101, "abbe_number": 29, "onset_of_direct_absorption_at_1_per_μm_eV": 4.56, "onset_above_band_gap_eV": 0.32, "onset_of_direct_absorption_at_10_per_μm_eV": 5.04, "direct_absorption_at_589_nm_per_μm": 0, "efficiency_of_an_ideal_solar_cell_0.5_μm_thick_by_direct_absorption_percent": 0.0}, "ground_state": {"method": "r²SCAN", "program": "dft", "energy_above_hull_meV_per_atom": 46, "magnetic_order": "none"}, "notes_on_the_results": {"notes": ["Every transition is moved up by 1.16 eV, which makes the least direct gap 4.25 eV, as in HSE06. That is also its band gap, to within 0.02 eV.", "The transition across r²SCAN's least direct gap, at the zone-boundary point k = (0, 0.5, −0.5), is weak: its Kane energy 2|p|²/m is 0.02 eV, as a mean over polarisations. The first transition at that point whose mean Kane energy is 1 eV or more lies 1.68 eV higher.", "Direct absorption that is under 1 per μm, but can still matter in a thick piece, begins at the least direct gap of 4.25 eV.", "Some polarisation reaches 1 per μm at 4.49 eV, and at 4.77 eV all of them do, a spread of 0.28 eV. The first polarisation lies at 39° from c and the last at 12° from b, 86° apart.", "Up to 11 eV, the mean ε₂, smoothed, has a peak of 6.5 at 8.9 eV.", "The remaining notes are on the crystal's structure and ground state.", "Another structure of this formula, one from the Materials Project in space group C2, lies 16 meV per atom below the crystal."]}, "run_times": {"this_property": ["HSE06 single point with band energies (28 atoms, 16 k-points, bands at 5 k-points): 43 s on 16 vCPUs (AMD EPYC).", "r²SCAN single point with independent-particle optics, 2 runs (28 atoms, 48 k-points): 21 s (1 k-point for the optics, 122 empty bands) and 9.5 min (159 empty bands) on 16 vCPUs (AMD EPYC).", "Together these used 2.8 vCPU-hours."]}}